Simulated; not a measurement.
{"formula": "Zn2SeS", "space_group": "P-4m2", "property": "point defect", "of": {"defect": "Li on Zn's site"}, "method": {"name": "r²SCAN supercell at one k-point, searched from several starting structures in PBEsol, corrected for its size, and set against HSE06's band edges", "program": "VASP 6.6.1, with our DFT code for the band edges and the permittivity, and pydefect 0.10.1 for the correction", "known_error": "Twenty-four acceptors' levels were 0.26 eV from measured ones on average, and mostly too deep, and localised holes were up to 0.8 eV too deep; formation energies were 0.5 eV off for Schottky and Frenkel pairs, nearly all in halides, and a like calculation of neutral oxygen vacancies was 0.8 eV off."}, "notes": ["Charges from +1 to −1 were calculated, in a supercell of 48 atoms whose images lie 10.3 Å apart. There, at one mean-value k-point, away from Γ, VASP relaxed ten defect structures with PBEsol, and then, with r²SCAN, the best at each charge that the defect held. A relaxation stops, often at its first step in the second functional, once it is predicted to gain under 4 meV more in the first or 8 meV in the second, and that gain is counted. One that runs out of steps may have up to 50 meV left. The size correction (after Kumagai and Oba) uses a static permittivity of 9.0.", "The remaining notes are on the crystal's structure and ground state.", "The gap in r²SCAN is typically 20 to 30% too narrow, by our tests."], "caution": "Some of these results are doubtful; see the notes after them.", "structure": {"cell": {"a": 3.909, "c": 5.527}, "sites": [["Zn", "2g", 0, 0.5, 0.2629], ["Se", "1a", 0, 0, 0], ["S", "1c", 0.5, 0.5, 0.5]], "relaxed_in": "r²SCAN", "starting_structure": "a calculated one from the Materials Project"}, "values": {"host_band_gap_eV": 2.76, "stable_charges": [0, -1], "further_charges_may_be_stable": true, "transition_levels": [{"charges": "0/-1", "above_valence_band_eV": 0.4, "below_conduction_band_eV": 2.36}], "formation_energy_with_fermi_level_at_valence_band_top_eV": {"+1": 1.71, "0": 0.94, "-1": 1.33}, "formation_energy_with_fermi_level_in_mid_gap_eV": -0.05, "growth_for_these_energies": {"favours_the_defect": "most", "chemical_potentials_from_elements_at_0_K_eV": {"Li": -2.14, "Zn": -1.7}, "in_equilibrium_with": ["the phases into which the crystal would decompose, in its place", "elemental Se", "solid ZnSe from the Materials Project", "solid Li₂Se from the Materials Project"]}, "unpaired_electrons": {"0": 1, "-1": 0}}, "ground_state": {"method": "r²SCAN", "program": "our DFT code", "energy_above_hull_meV_per_atom": 10, "magnetic_order": "none"}, "notes_on_the_results": {"notes": ["Aligned by the mean electrostatic potential, HSE06's valence-band top lies 0.38 eV below r²SCAN's, and its conduction-band bottom 0.21 eV above r²SCAN's, whose gap is 2.16 eV with the supercell's settings. Unless it is said below, a deep level stays put while those edges move, so its depth changes by that edge's shift.", "At the level (0/−1) the hole is localised on and around one Se (one with 1 Li and 3 Zn neighbours), though it is at the point of spreading. Its energy is taken from the orbital that it empties, in the distorted cell with that orbital filled, since r²SCAN would spread it out, and moves with the valence-band top from r²SCAN to HSE06. In our tests holes that spread this far over their neighbours came out 0.2 to 0.3 eV too deep in a cell of the usual size. It isn't known whether the defect can turn positive, since no starting structure put a second hole into the first one's distortion.", "At a charge of −1, it has 2 S at 2.39 Å and 2 Se at 2.46 Å, where Zn had 2 S at 2.35 Å and 2 Se at 2.44 Å. At a charge of 0 the defect has the localised hole. 26% of its orbital is on one Se, with 39% in all on three more Se, up to 6.7 Å away. The first Se's 3 bonds to Zn, of 2.40 Å, lengthen by between 0.04 and 0.11 Å, and its bond to Li, of 2.46 Å, lengthens by 0.18 Å.", "At a charge of +1 it or the atoms near it can rearrange, but the best such structure that was found misses being stable by 0.78 eV where it comes nearest: it has 2 S at 2.33 to 2.38 Å and 2 Se at 2.35 Å, where Zn had 2 S at 2.35 Å and 2 Se at 2.44 Å, and lies 0.4 Å off the site, and 2 S atoms have moved 0.9 to 1.0 Å off their sites, and two S have formed a bond of 2.12 Å.", "These energies put the crystal 10 meV per atom above its competing phases of other formulas, which is within the functional's error, so it is taken as level with them, which narrows the chemical potentials' range or fixes them.", "The following capture's numbers are only for information, and aren't settled, since the carrier is loosely trapped, and in GaN such a one's emission came out 0.8 eV too low. At a charge of 0 the defect can capture an electron from the conduction-band bottom, which frees 2.36 eV. The atoms then move, by 3.0 amu^½ Å in mass-weighted distance, and give 0.45 eV to phonons, so the emission peaks at 1.91 eV. Of that relaxation, 0.11 eV is the correction for the cell's size, mostly for the ions' polarisation beyond it. The motion and its forces are only those within the cell. By the forces that set off that motion, the phonons' mean energy is 28 meV, and so the Huang–Rhys factor is 16. That makes the band 0.26 eV wide at half its height in the cold, and 0.38 eV at 300 K. The two states' parabolas cross 2.0 eV up, which is the classical barrier to capture without light. Any error in HSE06's gap passes into these energies.", "With the Fermi level less than 1.43 eV below the conduction-band bottom its energy is below zero, so it would form until it had pushed the Fermi level back.", "Only the nearest neighbours are listed, so longer bonds may be left out. HSE06 often makes so wide a gap too narrow, by a few tenths of an eV or, in the widest, by over 2 eV, so levels may lie further from one edge or both than is given, and one just inside the true gap may be missed. The edges' error also passes into the formation energies of charged states, and of those with a shallow or localised carrier."]}, "run_times": {"this_property": ["Our DFT code, r²SCAN single point (4 atoms, 96 k-points): 10 s on 4 vCPUs (AMD EPYC 7R43).", "Our DFT code, HSE06 single point (4 atoms, 108 k-points): 9 s on 16 vCPUs (Intel Xeon).", "Our DFT code, r²SCAN single point with band energies (4 atoms, 216 k-points, bands at 4 k-points): 4 s on 4 vCPUs (AMD EPYC 9R45).", "Our DFT code, r²SCAN DFPT Γ-point phonons, permittivity and Born charges with their ground state (4 atoms, 245 k-points, further k-points of its own for the field's response): 20 s on 4 vCPUs (AMD EPYC 9R45).", "pydefect, finite-size charge corrections, 12 runs: 2 to 3 s each on 4 vCPUs, summing to 25 s.", "Its runs, timed or not, include those on the perfect crystal, and any on an element, but not those behind its hull of competing phases."]}}